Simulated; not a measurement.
{"formula": "La3Fe2Sn4", "space_group": "C2/m", "property": "relaxed structure and formation energy", "method": {"name": "r²SCAN", "program": "dft", "known_error": "On magnetic metals in our tests, it missed measured formation enthalpies by 0.08 eV per atom and volumes by 2% on average. Its competing phases and elements may have used any of our builds. Put on one zero, their energies agreed within 0.13 meV per atom in nine of ten, but about one magnetic run in fifty ended in another state."}, "notes": ["DFT took every step of the relaxation. No distortion of lower symmetry was looked for, except any that an order of spins or orbitals brings, so the crystal may be unstable against one.", "The values with spin–orbit coupling rest on a further run, with no atom moved and the spins started along c. All the others leave it out.", "The hull is built from a list of measured and predicted phases of these elements, in the same method. Most of those were relaxed by a learned potential and then loosely by DFT, which in a few left the potential's cell as it was.", "In our tests the cohesive energies of 22 transition metals missed by 0.4 eV per atom on average, and a compound carries its elements' errors in proportion.", "The states at the Fermi level are averaged over about 0.1 eV.", "A label such as La1 counts that element's sites, in the structure's order.", "The formation energy is relative to double hcp La, ferromagnetic bcc Fe and grey Sn.", "Our list of phases has no other structure of this formula, so none was compared.", "r²SCAN puts the magnetic metals Cr, Fe and Co too low in energy beside many of their compounds, so one that has been made can seem unstable, most of all where that element is among its competing phases. In our tests, the formation energies of CoSb, Co₂P, Zr₂Co, HfCo₂, FeGe, FeSi and Cr₃Si lay about 0.1 to 0.2 eV per atom above measured ones, but those of Pt's alloys with Cr or Fe (CrPt₃, FePt, FePt₃ and Fe₃Pt) lay about as far below. r²SCAN puts grey tin, the reference for Sn, about 0.1 eV per atom too far below white tin, the metal (against the real difference in Mehl et al., arXiv:2010.07168). So a metal's formation energy can be about 0.1 eV too high for each Sn atom, as our fit to measured intermetallics also finds, with a wide scatter. That changes its energy above the hull only where elemental Sn is a competing phase.", "r²SCAN can give a metal moments that are too large, or that the real one lacks, and can choose the wrong order."], "caution": "Some of these results are doubtful; see the notes after them.", "values": {"formation_energy_eV_per_atom": -0.542, "energy_above_hull_meV_per_atom": 128, "cohesive_energy_eV_per_atom": 4.34, "band_gap_eV": 0.0, "states_at_fermi_level_per_eV_per_atom": 0.53, "unenhanced_sommerfeld_coefficient_mJ_per_K2_per_mol_of_atoms": 1.24, "density_g_per_cm3": 6.98, "volume_Å3_per_atom": 26.5, "magnetic_order": "antiferromagnetic", "kind_of_order_is_decided_in_this_method": true, "net_moment_μB_per_formula_unit": 0.0, "formation_energy_with_spin_orbit_eV_per_atom": -0.545, "band_gap_with_spin_orbit_eV": 0.0, "states_at_fermi_level_with_spin_orbit_per_eV_per_atom": 0.53, "dimensions_of_bonding": 3, "is_polar": false, "nearest_neighbours_Å": {"Fe–Sn": 2.64, "La–Fe": 3.21, "La–Sn": 3.32}, "neighbours": {"La1": "8 Sn (4 at 3.32, 2 at 3.40 and 2 at 3.77 Å)", "La2": "4 Fe (1 at 3.21, 2 at 3.28 and 1 at 3.76 Å), 8 Sn at 3.36 to 3.61 Å and 1 La at 3.84 Å", "Fe": "4 Sn (2 at 2.64, 1 at 2.65 and 1 at 2.76 Å), 4 La (1 at 3.21, 2 at 3.28 and 1 at 3.76 Å) and 2 Fe at 3.27 Å", "Sn1": "3 Fe (2 at 2.64 and 1 at 2.76 Å), 1 Sn at 3.39 Å and 6 La at 3.40 to 3.61 Å", "Sn2": "1 Fe at 2.65 Å, 2 Sn at 3.04 Å and 6 La at 3.32 to 3.77 Å"}, "lowest_mixture_of_other_formulas": [{"formula": "La3Sn4", "space_group": "Cmcm", "share_of_atoms": 0.778, "formation_energy_eV_per_atom": -0.861, "structure_is_from": "the Materials Project"}, {"formula": "Fe", "share_of_atoms": 0.222}], "energy_above_that_mixture_meV_per_atom": 128, "lower_form_from_a_second_start": {"space_group": "P-1", "cell": {"a": 4.578, "b": 6.409, "c": 8.946, "alpha": 104.17, "beta": 90.31, "gamma": 109.7}, "sites": [["La", "1a", 0, 0, 0], ["La", "2i", 0.3709, 0.7564, 0.3074], ["Fe", "2i", 0.3441, 0.583, 0.6018], ["Sn", "2i", 0.0627, 0.1825, 0.3888], ["Sn", "2i", 0.2958, 0.5808, 0.9129]]}}, "structure": {"cell": {"a": 11.977, "b": 4.619, "c": 8.997, "beta": 106.58}, "sites": [["La", "2a", 0, 0, 0], ["La", "4i", 0.374, 0, 0.3117], ["Fe", "4i", 0.3027, 0, 0.6296], ["Sn", "4i", 0.0963, 0, 0.3934], ["Sn", "4i", 0.292, 0, 0.92]], "relaxed_in": "r²SCAN", "before_relaxation": {"source": "a guess, made by putting other elements into a structure that a learned potential had relaxed, and scaling its cell", "space_group": "C2/m", "cell": {"a": 12.09, "b": 4.549, "c": 8.816, "beta": 107.63}, "sites": [["La", "2a", 0, 0, 0], ["La", "4i", 0.386, 0, 0.3107], ["Fe", "4i", 0.3043, 0, 0.6359], ["Sn", "4i", 0.1162, 0, 0.3986], ["Sn", "4i", 0.2862, 0, 0.9168]]}}, "notes_on_the_results": {"notes": ["Started from a learned potential's guess instead, DFT relaxes the crystal into another form, with space group P-1 and 26.49 Å³ per atom, which is 11 meV per atom lower, and which the energy above the hull doesn't count. That form is antiferromagnetic, with moments of up to 2.84 μB within atomic spheres.", "Neighbours in that form: La1 has 8 Sn (6 at 3.33 to 3.37 and 2 at 3.79 Å) and 4 La (2 at 4.09 and 2 at 4.18 Å). La2 has 4 Fe at 3.09 to 3.86 Å, 8 Sn at 3.32 to 3.72 Å and 3 La (1 at 3.90, 1 at 4.09 and 1 at 4.18 Å). Fe has 1 Fe at 2.57 Å, 4 Sn at 2.61 to 2.80 Å and 4 La at 3.09 to 3.86 Å [1 more Fe at 3.33 Å]. Sn1 has 3 Fe (1 at 2.61, 1 at 2.69 and 1 at 2.75 Å), 1 Sn at 3.34 Å and 5 La at 3.34 to 3.60 Å [1 more La at 3.72 Å]. Sn2 has 1 Fe at 2.80 Å, 2 Sn at 3.01 and 3.13 Å and 6 La at 3.32 to 3.79 Å.", "The other values and the later notes are of the crystal, and not of that form.", "In its magnetic order, a distortion strains the crystal by up to 0.3%, which is averaged out in the structure that is given."]}, "run_times": {"relaxation_and_ground_state": ["The learned potential PET-OMat, first guess at the structure, which DFT may not use (9 atoms): 13 s on 4 vCPUs (AMD EPYC).", "r²SCAN single point, 4 runs (9 atoms): from 16 s (200 k-points, light settings) to 23 s (50 k-points, spin-polarised) on 4 vCPUs (AMD EPYC), summing to 77 s.", "r²SCAN single point, 53 runs (spin-polarised): from 13 s (9 atoms, 200 k-points, light settings) to 2.0 min (18 atoms, 240 k-points) on 16 vCPUs (AMD EPYC), summing to 29 min.", "r²SCAN relaxation, 10 runs (spin-polarised): from 21 s (9 atoms, 72 k-points, 6 steps) to 4.4 min (36 atoms, 48 k-points, 10 steps) on 16 vCPUs (AMD EPYC), summing to 15 min.", "r²SCAN single point with band energies (18 atoms, 240 k-points, bands at 274 k-points, spin-polarised): 2.8 min on 16 vCPUs (AMD EPYC).", "r²SCAN single point with density of states (18 atoms, 60 k-points, 480-point k-mesh for the density of states, spin-polarised): 67 s on 16 vCPUs (AMD EPYC).", "r²SCAN+SOC single point with density of states (18 atoms, 60 k-points, 480-point k-mesh for the density of states): 7.0 min on 16 vCPUs (AMD EPYC).", "Together these used 15 vCPU-hours."]}}